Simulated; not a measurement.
{"formula": "C8H13I2NO", "space_group": "P2_1", "property": "relaxed structure and formation energy", "method": {"name": "r²SCAN+rVV10", "program": "dft", "known_error": "On molecular and organic crystals with hydrogen in our tests, none with a Hubbard U, it put 14 formation energies 0.1 eV per atom below their measured enthalpies, and made volumes 5% too small, on average. Its competing phases and elements may have used any of our builds. Put on one zero, their energies agreed within 0.13 meV per atom in nine of ten, but about one magnetic run in fifty ended in another state."}, "notes": ["The values with spin–orbit coupling rest on a further run, with no atom moved. All the others leave it out.", "The hull is built from a list of measured and predicted phases of these elements, in the same method. Most of those were relaxed by a learned potential and then loosely by DFT, which in a few left the potential's cell as it was.", "The formation energy leaves out zero-point energy, which matters with so much hydrogen, and in our tests those of compounds rich in N–H bonds lay 0.06 to 0.19 eV per atom below their measured enthalpies.", "The cohesive energy is relative to free atoms, and not to free molecules.", "An organic compound can lie far above the hull and still keep, since its bonds change only over high barriers.", "The groups are judged by their atoms' distances, and leave out bonds to metals.", "A label such as C1 counts that element's sites, in the structure's order.", "The formation energy is relative to graphite, H₂ molecules, O₂ molecules, N₂ molecules and solid I₂.", "Our list of phases has no other structure of this formula, so none was compared.", "In a crystal of molecules, the gap in r²SCAN+rVV10 was typically 35 to 45% narrower than by G₀W₀ in our tests.", "With spin–orbit coupling a gap in r²SCAN+rVV10 is usually too narrow, so it needn't be nearer the real one than the gap without."], "structure": {"cell": {"a": 8.616, "b": 7.344, "c": 9.227, "beta": 96.38}, "sites": [["C", "2a", 0.0153, 0, 0.1941], ["C", "2a", 0.1449, 0.0124, 0.3183], ["C", "2a", 0.1436, 0.5024, 0.7517], ["C", "2a", 0.2854, 0.5116, 0.8552], ["C", "2a", 0.2896, 0.5112, 0.0001], ["C", "2a", 0.3102, 0.0147, 0.275], ["C", "2a", 0.3118, 0.7936, 0.4633], ["C", "2a", 0.4077, 0.9509, 0.414], ["H", "2a", 0.0251, 0.115, 0.1204], ["H", "2a", 0.0264, 0.8766, 0.1293], ["H", "2a", 0.0805, 0.7426, 0.3726], ["H", "2a", 0.0934, 0.8874, 0.5126], ["H", "2a", 0.1264, 0.1317, 0.3853], ["H", "2a", 0.1879, 0.5047, 0.06], ["H", "2a", 0.3205, 0.9193, 0.1853], ["H", "2a", 0.3276, 0.7666, 0.5799], ["H", "2a", 0.3309, 0.6682, 0.4046], ["H", "2a", 0.3411, 0.1502, 0.2389], ["H", "2a", 0.3925, 0.5172, 0.8038], ["H", "2a", 0.4151, 0.0592, 0.4959], ["H", "2a", 0.4737, 0.409, 0.6011], ["O", "2a", 0.1562, 0.4954, 0.6207], ["N", "2a", 0.1452, 0.8501, 0.4209], ["I", "2a", 0.0712, 0.9958, 0.7639], ["I", "2a", 0.4945, 0.0193, 0.872]], "relaxed_in": "r²SCAN+rVV10", "before_relaxation": {"source": "a measured one from the Crystallography Open Database", "space_group": "P2_1", "cell": {"a": 8.713, "b": 7.484, "c": 9.322, "beta": 96.34}, "sites": [["C", "2a", 0.0083, 0, 0.1903], ["C", "2a", 0.1372, 0.0162, 0.3141], ["C", "2a", 0.1478, 0.5036, 0.7565], ["C", "2a", 0.2885, 0.5098, 0.8623], ["C", "2a", 0.2921, 0.5089, 0.0025], ["C", "2a", 0.3007, 0.016, 0.2684], ["C", "2a", 0.3059, 0.8031, 0.4568], ["C", "2a", 0.3981, 0.9562, 0.4066], ["H", "2a", 0.0162, 0.0997, 0.1217], ["H", "2a", 0.0206, 0.8867, 0.1379], ["H", "2a", 0.0842, 0.7635, 0.3713], ["H", "2a", 0.0938, 0.8877, 0.4973], ["H", "2a", 0.1217, 0.1282, 0.3693], ["H", "2a", 0.1986, 0.5053, 0.0461], ["H", "2a", 0.3097, 0.931, 0.1884], ["H", "2a", 0.3277, 0.7863, 0.5624], ["H", "2a", 0.3299, 0.6908, 0.4078], ["H", "2a", 0.3312, 0.1367, 0.2385], ["H", "2a", 0.3851, 0.515, 0.8241], ["H", "2a", 0.4091, 0.0534, 0.4791], ["H", "2a", 0.498, 0.4166, 0.6134], ["O", "2a", 0.1624, 0.5007, 0.6284], ["N", "2a", 0.1388, 0.8571, 0.416], ["I", "2a", 0.0654, 0.9977, 0.7598], ["I", "2a", 0.4957, 0.0151, 0.8689]]}}, "values": {"formation_energy_eV_per_atom": -0.173, "energy_above_hull_meV_per_atom": 169, "cohesive_energy_eV_per_atom": 4.28, "band_gap_eV": 2.71, "gap_is_direct": false, "least_direct_gap_eV": 2.72, "density_g_per_cm3": 2.25, "volume_Å3_per_atom": 11.6, "magnetic_order": "none", "formation_energy_with_spin_orbit_eV_per_atom": -0.171, "band_gap_with_spin_orbit_eV": 2.47, "least_direct_gap_with_spin_orbit_eV": 2.47, "covalent_groups_of_non_metals_per_formula_unit": {"C8H13INO": 1}, "dimensions_of_bonding": 0, "is_polar": true, "nearest_neighbours_Å": {"H–N": 1.04, "C–H": 1.08, "C–O": 1.23, "C–I": 2.09, "H–I": 2.48}, "neighbours": {"C1, C6 and C8": "2 H at 1.09 to 1.10 Å (106 to 108° apart) and 2 C at 1.51 to 1.53 Å (C–C–C 103 to 112°)", "C2": "1 H at 1.09 Å, 2 C at 1.51 and 1.52 Å and 1 N at 1.52 Å", "C3": "1 O at 1.23 Å and 2 C at 1.47 and 1.51 Å", "C4": "1 H at 1.08 Å and 2 C at 1.33 and 1.47 Å (C–C–C 125°)", "C5": "1 H at 1.09 Å, 1 C at 1.33 Å and 1 I at 2.09 Å (C–C–I 119°)", "C7": "2 H at 1.09 Å (109° apart), 1 N at 1.50 Å and 1 C at 1.52 Å (N–C–C 104°)", "H1, H2, H5, H6, H7, H8, H9, H10, H11, H12 and H13": "1 C at 1.08 to 1.10 Å", "H3 and H4": "1 N at 1.04 Å, facing 1 I at 2.48 to 2.49 Å (N–H···I 159 to 175°)", "O": "1 C at 1.23 Å", "N": "2 H at 1.04 Å (107° apart) and 2 C at 1.50 and 1.52 Å (C–N–C 108°)", "I1": "2 H at 2.48 and 2.49 Å (81° apart)", "I2": "1 C at 2.09 Å"}, "lowest_mixture_of_other_formulas": [{"formula": "CH4", "space_group": "I-43m", "share_of_atoms": 0.333, "formation_energy_eV_per_atom": -0.258, "structure_is_from": "the Materials Project"}, {"formula": "C", "share_of_atoms": 0.253}, {"formula": "NH4I", "space_group": "P4/nmm", "share_of_atoms": 0.16, "formation_energy_eV_per_atom": -0.499, "structure_is_from": "the Materials Project"}, {"formula": "(H3O)I·2H2O", "space_group": "Cc", "share_of_atoms": 0.147, "formation_energy_eV_per_atom": -0.923, "structure_is_by_analogy": true}, {"formula": "NH4I3", "space_group": "Pnma", "share_of_atoms": 0.107, "formation_energy_eV_per_atom": -0.387, "structure_is_from": "the Materials Project"}], "energy_above_that_mixture_meV_per_atom": 169}, "measured": ["Measured at 173 K: a = 8.713 Å, b = 7.484 Å, c = 9.322 Å and β = 96.34° (Journal of Organic Chemistry, 2010; COD 4025721). The relaxed volume is 4.0% smaller. In the measured cell, the relaxed fractional coordinates put every atom but H within 0.11 Å of its measured place, and every H within 0.24 Å. A measured place of H is often rough, above all where it was found with X-rays, which hardly see H and put it too near the atom that it is bonded to."], "notes_on_the_results": {"notes": ["DFT reaches this structure both by itself and after a learned potential has taken the relaxation's first steps. No distortion of lower symmetry was looked for, except any that an order of spins or orbitals brings, so the crystal may be unstable against one.", "The strongest bonds, judged by their lengths, form separate C₈H₁₃ONI groups and single I atoms, and the shortest contact between those is H–H at 2.22 Å. That joins two of one kind of part, and not parts of different kinds. Between atoms other than H it is C–O at 3.02 Å.", "No moments survive from a start with parallel spins.", "The band gap is indirect, from a point near k = (0, 0.18, 0.5) to Γ. The least direct gap lies at Γ. Here k is in the reciprocal axes of the conventional cell."]}, "run_times": {"relaxation_and_ground_state": ["The learned potential PET-MAD, first guess at the structure, which DFT may not use (50 atoms): 50 s on 4 vCPUs (AMD EPYC).", "r²SCAN+rVV10 single point, 3 runs (50 atoms): from 16 s (12 k-points) to 69 s (3×3×3 k-mesh, spin-polarised) on 16 vCPUs, summing to 1.8 min.", "r²SCAN+rVV10 relaxation, 3 runs (50 atoms): from 22 s (72 k-points, 2 steps) to 2.1 min (3×3×3 k-mesh, 13 steps) on 16 vCPUs, summing to 3.1 min.", "r²SCAN+rVV10 single point with band energies, 2 runs (50 atoms, 3×3×3 k-mesh): 27 s (bands at 35 k-points) and 33 s (bands at 69 k-points) on 16 vCPUs.", "r²SCAN+rVV10+SOC single point with band energies, 2 runs (50 atoms, 12 k-points): 31 s (with a search for the band edges over many further k-points) and 37 s (bands at 15 k-points) on 16 vCPUs.", "Together these used 1.9 vCPU-hours."]}}